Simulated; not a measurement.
{"formula": "Y2Si2O7", "space_group": "P2_1/m", "property": "surface energy and band edges", "of": {"face": "(0 0 1)", "terminations": ["2 O, with Si at 0.68 Å beneath it as cut", "Si, with 2 O at 0.09 Å beneath it as cut"]}, "method": {"name": "r²SCAN on a slab", "program": "dft"}, "notes": ["The cut breaks 9.8 Y–O (2.25 to 2.44 Å) and 2.5 Si–O (1.66 Å) bonds per nm², for the two new faces together.", "The slab's two sides differ, so its energy and stress are their means, and any pair of numbers is in the order of the terminations.", "The slab is bare and stoichiometric. A learned potential (PET-OMat) chose its cut.", "The remaining notes are on the crystal's structure and ground state.", "The gap in r²SCAN is typically 20 to 30% too narrow, by our tests."], "caution": "Some of these results are doubtful; see the notes after them.", "structure": {"cell": {"a": 5.061, "b": 8.052, "c": 7.369, "beta": 106.94}, "sites": [["Y", "2a", 0, 0, 0], ["Y", "2d", 0.5, 0, 0.5], ["Si", "2e", 0.0246, 0.25, 0.6057], ["Si", "2e", 0.6011, 0.25, 0.1829], ["O", "2e", 0.3154, 0.25, 0.5568], ["O", "2e", 0.758, 0.25, 0.414], ["O", "2e", 0.819, 0.25, 0.0611], ["O", "4f", 0.0361, 0.58, 0.2982], ["O", "4f", 0.4223, 0.0822, 0.1703]], "relaxed_in": "r²SCAN", "starting_structure": "a calculated one from the Materials Project", "slab": {"atoms": 66, "thickness_A": 21.1, "surface_cell": {"a": 5.06, "b": 8.05, "gamma": 90.0}}}, "values": {"mean_surface_energy_J_per_m2": null, "ionisation_energy_eV": null, "electron_affinity_eV": null}, "ground_state": {"method": "r²SCAN", "program": "dft", "energy_above_hull_meV_per_atom": 33, "magnetic_order": "none"}, "notes_on_the_results": {"notes": ["As cut, the slab has an electric field inside, from a polar cut or from charge that passes between its sides, and it wasn't relaxed. Another termination of this face needn't have one. Such a field tilts a slab's levels, and makes its energy depend on its thickness. So its figures are unreliable, and none is given as a value.", "The remaining notes are on the crystal's structure and ground state.", "The crystal lies 33 meV per atom above another structure of this formula, a measured one (COD 2013549) in space group C2/m."], "on_the_method": {"known_error": "None applies, since it gives no value."}}, "run_times": {"this_property": ["The learned potential PET-OMat, first guess at the structure, which DFT may not use (22 atoms): 8 s on 4 vCPUs (Intel Xeon).", "The learned potential PET-OMat, screening and relaxations of candidate slabs, 4 runs: from 3.4 min (at most 200 atoms, 1 face) to 14 min (at most 128 atoms, 14 faces) on 16 vCPUs, summing to 25 min.", "r²SCAN relaxation in a fixed cell, 8 runs (cell with vacuum): from 43 s (88 atoms, 4 k-points, 7 steps) to 91 s (132 atoms, 6 k-points, 7 steps) on 16 vCPUs (AMD EPYC), summing to 8.6 min.", "r²SCAN single point, 17 runs: from 12 s (44 atoms, 24 k-points) to 80 s (66 atoms, 77 k-points, cell with vacuum) on 16 vCPUs (AMD EPYC), summing to 10 min.", "r²SCAN single point, 4 runs: from 14 s (22 atoms, 48 k-points) to 19 s (44 atoms, 18 k-points) on 4 vCPUs (AMD EPYC), summing to 64 s.", "r²SCAN single point with band energies, 4 runs (132 atoms, 6 k-points, cell with vacuum): from 92 s (bands at 14 k-points) to 2.4 min (bands at 17 k-points) on 16 vCPUs (AMD EPYC), summing to 7.7 min.", "r²SCAN single point with band energies, 2 runs (22 atoms, bands at 1 k-point): 10 s (24 k-points) and 10 s (36 k-points) on 4 vCPUs (AMD EPYC).", "HSE06 single point with band energies (22 atoms, 24 k-points, bands at 2 k-points): 19 s on 16 vCPUs (AMD EPYC).", "HSE06 single point, 4 runs (88 atoms, cell with vacuum): from 76 s (2 k-points) to 2.3 min (4 k-points) on 16 vCPUs (AMD EPYC), summing to 7.0 min.", "Together these used 16 vCPU-hours.", "These runs were for 5 cuts of its faces together."]}}